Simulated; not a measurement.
{"material": "AlAs₀.₄₃₇₅P₀.₀₆₂₅Sb₀.₅/CdS₀.₉₃₇₅Te₀.₀₆₂₅ on InP(110)", "family": "junctions between semiconductors of different families", "design": {"substrate": "InP", "face": "110", "first": "AlAs0.4375P0.0625Sb0.5", "second": "CdS0.9375Te0.0625"}, "junction": "AlAs₀.₄₃₇₅P₀.₀₆₂₅Sb₀.₅/CdS₀.₉₃₇₅Te₀.₀₆₂₅ on InP(110)", "substrate": "InP", "face": "110", "method": "VASP. Each layer is strained to the substrate's lattice and relaxed in r²SCAN+rVV10. Its band edges are HSE06's, plus the shift that spin–orbit coupling gives the valence edge in r²SCAN. A superlattice of the two, relaxed in r²SCAN, lines them up. An alloy's conduction edge is the centre of its lowest unfolded valley. Its valence edge comes from the centre of its cell's three top levels, split again by the standard three-band formula, with its parents' calculated splitting under this strain and the cell's own strength of spin–orbit coupling.", "check_against_measurements": {"summary": "Against 14 measured junctions between families, the barrier for holes missed by 0.38 eV on average and by up to 0.75. Ten have germanium or its tin alloy as one side, six of them from one laboratory, and all ten steps came out too large in size. Only two join a III–V to a II–VI, and both came out about 0.2 eV too small. The other two, with silicon and copper chloride, came out 0.6 eV too small, and silicon-rich layers were left out of these rules after that was seen. Ten were measured on (001), where the offset depends on the interface's make-up, and all were calculated on (110). Barriers for electrons missed by 0.34 on average, their changes were no better than predicting none, and the gaps weren't scored.", "properties": {"barrier for holes": {"bar": "missed, with values 0.38 eV off on average against a bar of 0.34, though its error in a change is 0.17 where predicting no change has 0.49", "least_change_taken_as_resolved": "0.65 eV"}}, "failed": {"barrier for electrons": "an error in a change of 0.34 eV, against a bar of 0.17 and 0.33 for predicting no change"}}, "limits": "The atoms are at rest and the interfaces abrupt. Each layer is taken as coherent and uniform, whether or not it could be grown so. This method's gaps are mostly too small, by up to about 0.3 eV in cubic III–V compounds, 0.5 in cubic II–VI ones and 0.9 in ZnO, so it can close a narrow gap that is really open. Real interfaces between families mix and dope each other, which is left out. Against the centre of the top levels in cells of 256 atoms, in r²SCAN without spin–orbit coupling, an alloy's valence edge was mostly within 0.04 eV, but up to 0.12 too low in alloys of very unlike anions, whose highest, partly localised level lay up to 0.18 above it. The small cell also mixes the valleys, so the conduction edge can lie 0.3 eV above the cell's lowest level, and is then uncertain by about 0.1.", "definition": "A barrier is the step in energy that a carrier meets in passing from the first layer into the second, as the mean of the superlattice's two interfaces. For electrons it is the second layer's conduction edge less the first's, and for holes the first layer's valence edge less the second's.", "barriers_eV": {"HSE06": {"electrons": -0.951, "holes": 1.16}, "HSE06 with spin–orbit coupling": {"electrons": -0.951, "holes": 1.217}}, "alignment_as_calculated": "of type II, with electrons in the second layer and holes in the first, whose edges lie 0.58 eV apart (within the method's error of touching)", "first_layer": {"material": "AlAs0.4375P0.0625Sb0.5", "cell": "one special quasirandom structure of 32 atoms", "unstrained_a_by_Vegards_law_A": 5.902, "mean_strain_in_plane_percent": -0.29, "strain_along_growth_axis_percent": 0.13, "mean_tensile_stress_in_plane_GPa": -0.3, "mean_bond_lengths_A": {"Al–As": 2.477, "Al–P": 2.416, "Al–Sb": 2.641}, "band_gap_eV": {"HSE06": 1.681, "HSE06 with spin–orbit coupling": 1.531}, "HSE06_valleys_above_conduction_edge_eV": {"X": [0.07, 0.07, 0.0], "Δ": [0.16, 0.16, 0.08], "L": [0.54, 0.53, 0.5, 0.49], "Γ": [0.61]}, "splitting_of_top_two_valence_bands_from_its_parents_under_this_strain_eV": 0.025, "small_cells_own_highest_level_above_the_valence_edge_eV": 0.053, "structure_before_relaxing": {"cell_A": [[8.323, 0.0, 0.0], [0.0, 11.77, 0.0], [0.0, 0.0, 8.361]], "symbols": ["Al", "As", "Al", "Sb", "Al", "P", "Al", "Sb", "Al", "As", "Al", "Sb", "Al", "Sb", "Al", "As", "Al", "As", "Al", "Sb", "Al", "Sb", "Al", "As", "Al", "Sb", "Al", "As", "Al", "Sb", "Al", "As"], "positions_A": [[0.0, 0.0, 1.045], [0.0, 1.471, 3.135], [2.081, 2.942, 3.135], [2.081, 4.414, 1.045], [0.0, 0.0, 5.226], [0.0, 1.471, 7.316], [2.081, 2.942, 7.316], [2.081, 4.414, 5.226], [0.0, 5.885, 1.045], [0.0, 7.356, 3.135], [2.081, 8.828, 3.135], [2.081, 10.299, 1.045], [0.0, 5.885, 5.226], [0.0, 7.356, 7.316], [2.081, 8.828, 7.316], [2.081, 10.299, 5.226], [4.161, 0.0, 1.045], [4.161, 1.471, 3.135], [6.242, 2.942, 3.135], [6.242, 4.414, 1.045], [4.161, 0.0, 5.226], [4.161, 1.471, 7.316], [6.242, 2.942, 7.316], [6.242, 4.414, 5.226], [4.161, 5.885, 1.045], [4.161, 7.356, 3.135], [6.242, 8.828, 3.135], [6.242, 10.299, 1.045], [4.161, 5.885, 5.226], [4.161, 7.356, 7.316], [6.242, 8.828, 7.316], [6.242, 10.299, 5.226]]}, "structure_after_relaxing": {"cell_A": [[8.323, 0.0, 0.0], [0.0, 11.77, 0.0], [0.0, 0.0, 8.357]], "symbols": ["Al", "As", "Al", "Sb", "Al", "P", "Al", "Sb", "Al", "As", "Al", "Sb", "Al", "Sb", "Al", "As", "Al", "As", "Al", "Sb", "Al", "Sb", "Al", "As", "Al", "Sb", "Al", "As", "Al", "Sb", "Al", "As"], "positions_A": [[-0.104, 0.134, 1.001], [-0.033, 1.404, 3.16], [2.077, 2.715, 3.142], [2.028, 4.34, 1.073], [-0.015, 0.039, 5.252], [-0.05, 1.398, 7.273], [1.898, 2.784, 7.308], [2.044, 4.348, 5.199], [-0.007, 6.007, 1.174], [-0.045, 7.423, 3.185], [1.957, 8.85, 3.253], [2.049, 10.36, 1.068], [-0.112, 5.884, 5.111], [-0.033, 7.405, 7.281], [2.079, 8.953, 7.18], [2.035, 10.386, 5.184], [4.283, 0.003, 1.165], [4.203, 1.415, 3.177], [6.257, 2.827, 3.238], [6.287, 4.342, 1.064], [4.166, -0.094, 5.121], [4.186, 1.423, 7.289], [6.402, 2.895, 7.197], [6.3, 4.33, 5.191], [4.159, 5.876, 1.037], [4.19, 7.412, 3.173], [6.353, 8.958, 3.144], [6.295, 10.367, 1.077], [4.292, 5.753, 5.224], [4.202, 7.412, 7.267], [6.252, 9.06, 7.311], [6.279, 10.372, 5.197]]}}, "second_layer": {"material": "CdS0.9375Te0.0625", "cell": "one special quasirandom structure of 32 atoms", "unstrained_a_by_Vegards_law_A": 5.904, "mean_strain_in_plane_percent": -0.32, "strain_along_growth_axis_percent": 0.29, "mean_tensile_stress_in_plane_GPa": -0.3, "mean_bond_lengths_A": {"Cd–S": 2.542, "Cd–Te": 2.756}, "band_gap_eV": {"HSE06": 1.89, "HSE06 with spin–orbit coupling": 1.797}, "HSE06_valleys_above_conduction_edge_eV": {"Γ": [0.0], "L": [1.9, 1.9, 1.86, 1.86], "X": [2.3, 2.3, 2.28], "Δ": [2.41, 2.41, 2.37]}, "splitting_of_top_two_valence_bands_from_its_parents_under_this_strain_eV": 0.016, "small_cells_own_highest_level_above_the_valence_edge_eV": 0.031, "structure_before_relaxing": {"cell_A": [[8.323, 0.0, 0.0], [0.0, 11.77, 0.0], [0.0, 0.0, 8.366]], "symbols": ["Cd", "S", "Cd", "S", "Cd", "S", "Cd", "S", "Cd", "S", "Cd", "S", "Cd", "S", "Cd", "S", "Cd", "S", "Cd", "S", "Cd", "S", "Cd", "S", "Cd", "S", "Cd", "S", "Cd", "S", "Cd", "Te"], "positions_A": [[0.0, 0.0, 1.046], [0.0, 1.471, 3.137], [2.081, 2.942, 3.137], [2.081, 4.414, 1.046], [0.0, 0.0, 5.229], [0.0, 1.471, 7.32], [2.081, 2.942, 7.32], [2.081, 4.414, 5.229], [0.0, 5.885, 1.046], [0.0, 7.356, 3.137], [2.081, 8.828, 3.137], [2.081, 10.299, 1.046], [0.0, 5.885, 5.229], [0.0, 7.356, 7.32], [2.081, 8.828, 7.32], [2.081, 10.299, 5.229], [4.161, 0.0, 1.046], [4.161, 1.471, 3.137], [6.242, 2.942, 3.137], [6.242, 4.414, 1.046], [4.161, 0.0, 5.229], [4.161, 1.471, 7.32], [6.242, 2.942, 7.32], [6.242, 4.414, 5.229], [4.161, 5.885, 1.046], [4.161, 7.356, 3.137], [6.242, 8.828, 3.137], [6.242, 10.299, 1.046], [4.161, 5.885, 5.229], [4.161, 7.356, 7.32], [6.242, 8.828, 7.32], [6.242, 10.299, 5.229]]}, "structure_after_relaxing": {"cell_A": [[8.323, 0.0, 0.0], [0.0, 11.77, 0.0], [0.0, 0.0, 8.374]], "symbols": ["Cd", "S", "Cd", "S", "Cd", "S", "Cd", "S", "Cd", "S", "Cd", "S", "Cd", "S", "Cd", "S", "Cd", "S", "Cd", "S", "Cd", "S", "Cd", "S", "Cd", "S", "Cd", "S", "Cd", "S", "Cd", "Te"], "positions_A": [[0.006, 0.002, 1.047], [0.02, 1.516, 3.104], [2.081, 2.991, 3.129], [2.081, 4.409, 1.047], [0.145, 0.147, 5.234], [0.02, 1.516, 7.364], [2.081, 2.991, 7.338], [2.081, 4.417, 5.234], [0.011, 5.845, 1.047], [0.037, 7.304, 3.12], [2.081, 8.833, 3.135], [2.081, 10.295, 1.047], [-0.003, 5.883, 5.234], [0.037, 7.304, 7.348], [2.081, 8.833, 7.332], [2.081, 10.284, 5.234], [4.155, 0.002, 1.047], [4.141, 1.516, 3.104], [6.242, 2.952, 3.143], [6.242, 4.403, 1.047], [4.016, 0.147, 5.234], [4.141, 1.516, 7.364], [6.242, 2.952, 7.324], [6.242, 4.41, 5.234], [4.15, 5.845, 1.047], [4.124, 7.304, 3.12], [6.242, 8.688, 2.994], [6.242, 10.307, 1.047], [4.164, 5.883, 5.234], [4.124, 7.304, 7.348], [6.242, 8.688, 7.474], [6.242, 10.294, 5.234]]}}, "superlattice_before_relaxing": {"cell_A": [[8.323, 0.0, 0.0], [0.0, 11.77, 0.0], [0.0, 0.0, 33.462]], "symbols": ["Al", "As", "Al", "Sb", "Al", "P", "Al", "Sb", "Al", "As", "Al", "Sb", "Al", "Sb", "Al", "As", "Al", "As", "Al", "Sb", "Al", "Sb", "Al", "As", "Al", "Sb", "Al", "As", "Al", "Sb", "Al", "As", "Al", "As", "Al", "Sb", "Al", "P", "Al", "Sb", "Al", "As", "Al", "Sb", "Al", "Sb", "Al", "As", "Al", "As", "Al", "Sb", "Al", "Sb", "Al", "As", "Al", "Sb", "Al", "As", "Al", "Sb", "Al", "As", "Cd", "S", "Cd", "S", "Cd", "S", "Cd", "S", "Cd", "S", "Cd", "S", "Cd", "S", "Cd", "S", "Cd", "S", "Cd", "S", "Cd", "S", "Cd", "S", "Cd", "S", "Cd", "S", "Cd", "S", "Cd", "Te", "Cd", "S", "Cd", "S", "Cd", "S", "Cd", "S", "Cd", "S", "Cd", "S", "Cd", "S", "Cd", "S", "Cd", "S", "Cd", "S", "Cd", "S", "Cd", "S", "Cd", "S", "Cd", "S", "Cd", "S", "Cd", "Te"], "positions_A": [[8.219, 0.134, 1.001], [8.29, 1.404, 3.16], [2.077, 2.715, 3.142], [2.028, 4.34, 1.073], [8.307, 0.039, 5.252], [8.273, 1.398, 7.273], [1.898, 2.784, 7.308], [2.044, 4.348, 5.199], [8.316, 6.007, 1.174], [8.278, 7.423, 3.185], [1.957, 8.85, 3.253], [2.049, 10.36, 1.068], [8.211, 5.884, 5.111], [8.289, 7.405, 7.281], [2.079, 8.953, 7.18], [2.035, 10.386, 5.184], [4.283, 0.003, 1.165], [4.203, 1.415, 3.177], [6.257, 2.827, 3.238], [6.287, 4.342, 1.064], [4.166, 11.676, 5.121], [4.186, 1.423, 7.289], [6.402, 2.895, 7.197], [6.3, 4.33, 5.191], [4.159, 5.876, 1.037], [4.19, 7.412, 3.173], [6.353, 8.958, 3.144], [6.295, 10.367, 1.077], [4.292, 5.753, 5.224], [4.202, 7.412, 7.267], [6.252, 9.06, 7.311], [6.279, 10.372, 5.197], [8.219, 0.134, 9.358], [8.29, 1.404, 11.517], [2.077, 2.715, 11.5], [2.028, 4.34, 9.43], [8.307, 0.039, 13.61], [8.273, 1.398, 15.631], [1.898, 2.784, 15.666], [2.044, 4.348, 13.556], [8.316, 6.007, 9.531], [8.278, 7.423, 11.542], [1.957, 8.85, 11.61], [2.049, 10.36, 9.425], [8.211, 5.884, 13.468], [8.289, 7.405, 15.639], [2.079, 8.953, 15.537], [2.035, 10.386, 13.541], [4.283, 0.003, 9.522], [4.203, 1.415, 11.534], [6.257, 2.827, 11.595], [6.287, 4.342, 9.422], [4.166, 11.676, 13.478], [4.186, 1.423, 15.646], [6.402, 2.895, 15.554], [6.3, 4.33, 13.548], [4.159, 5.876, 9.394], [4.19, 7.412, 11.53], [6.353, 8.958, 11.502], [6.295, 10.367, 9.434], [4.292, 5.753, 13.581], [4.202, 7.412, 15.625], [6.252, 9.06, 15.668], [6.279, 10.372, 13.554], [0.006, 0.002, 17.761], [0.02, 1.516, 19.818], [2.081, 2.991, 19.844], [2.081, 4.409, 17.761], [0.145, 0.147, 21.948], [0.02, 1.516, 24.078], [2.081, 2.991, 24.052], [2.081, 4.417, 21.948], [0.011, 5.845, 17.761], [0.037, 7.304, 19.834], [2.081, 8.833, 19.85], [2.081, 10.295, 17.761], [8.32, 5.883, 21.948], [0.037, 7.304, 24.062], [2.081, 8.833, 24.047], [2.081, 10.284, 21.948], [4.155, 0.002, 17.761], [4.141, 1.516, 19.818], [6.242, 2.952, 19.857], [6.242, 4.403, 17.761], [4.016, 0.147, 21.948], [4.141, 1.516, 24.078], [6.242, 2.952, 24.039], [6.242, 4.41, 21.948], [4.15, 5.845, 17.761], [4.124, 7.304, 19.834], [6.242, 8.688, 19.708], [6.242, 10.307, 17.761], [4.164, 5.883, 21.948], [4.124, 7.304, 24.062], [6.242, 8.688, 24.188], [6.242, 10.294, 21.948], [0.006, 0.002, 26.135], [0.02, 1.516, 28.192], [2.081, 2.991, 28.218], [2.081, 4.409, 26.135], [0.145, 0.147, 30.322], [0.02, 1.516, 32.452], [2.081, 2.991, 32.426], [2.081, 4.417, 30.322], [0.011, 5.845, 26.135], [0.037, 7.304, 28.208], [2.081, 8.833, 28.223], [2.081, 10.295, 26.135], [8.32, 5.883, 30.322], [0.037, 7.304, 32.436], [2.081, 8.833, 32.42], [2.081, 10.284, 30.322], [4.155, 0.002, 26.135], [4.141, 1.516, 28.192], [6.242, 2.952, 28.231], [6.242, 4.403, 26.135], [4.016, 0.147, 30.322], [4.141, 1.516, 32.452], [6.242, 2.952, 32.413], [6.242, 4.41, 30.322], [4.15, 5.845, 26.135], [4.124, 7.304, 28.208], [6.242, 8.688, 28.082], [6.242, 10.307, 26.135], [4.164, 5.883, 30.322], [4.124, 7.304, 32.436], [6.242, 8.688, 32.562], [6.242, 10.294, 30.322]]}, "superlattice_after_relaxing": {"cell_A": [[8.323, 0.0, 0.0], [0.0, 11.77, 0.0], [0.0, 0.0, 33.462]], "symbols": ["Al", "As", "Al", "Sb", "Al", "P", "Al", "Sb", "Al", "As", "Al", "Sb", "Al", "Sb", "Al", "As", "Al", "As", "Al", "Sb", "Al", "Sb", "Al", "As", "Al", "Sb", "Al", "As", "Al", "Sb", "Al", "As", "Al", "As", "Al", "Sb", "Al", "P", "Al", "Sb", "Al", "As", "Al", "Sb", "Al", "Sb", "Al", "As", "Al", "As", "Al", "Sb", "Al", "Sb", "Al", "As", "Al", "Sb", "Al", "As", "Al", "Sb", "Al", "As", "Cd", "S", "Cd", "S", "Cd", "S", "Cd", "S", "Cd", "S", "Cd", "S", "Cd", "S", "Cd", "S", "Cd", "S", "Cd", "S", "Cd", "S", "Cd", "S", "Cd", "S", "Cd", "S", "Cd", "S", "Cd", "Te", "Cd", "S", "Cd", "S", "Cd", "S", "Cd", "S", "Cd", "S", "Cd", "S", "Cd", "S", "Cd", "S", "Cd", "S", "Cd", "S", "Cd", "S", "Cd", "S", "Cd", "S", "Cd", "S", "Cd", "S", "Cd", "Te"], "positions_A": [[8.241, 0.196, 1.103], [8.293, 1.595, 3.176], [2.083, 2.909, 3.173], [2.059, 4.555, 1.131], [8.311, 0.239, 5.277], [8.277, 1.596, 7.294], [1.897, 2.983, 7.345], [2.042, 4.536, 5.23], [8.327, 6.155, 1.103], [8.272, 7.614, 3.121], [1.964, 9.027, 3.324], [2.075, 10.481, 1.134], [8.211, 6.073, 5.064], [8.289, 7.588, 7.251], [2.08, 9.137, 7.223], [2.036, 10.578, 5.235], [4.255, 0.177, 1.094], [4.2, 1.596, 3.122], [6.25, 3.02, 3.27], [6.258, 4.561, 1.134], [4.165, 11.872, 5.1], [4.18, 1.62, 7.272], [6.401, 3.085, 7.242], [6.308, 4.509, 5.228], [4.151, 6.08, 0.973], [4.194, 7.601, 3.14], [6.34, 9.161, 3.249], [6.261, 10.545, 1.222], [4.298, 5.927, 5.191], [4.204, 7.593, 7.242], [6.252, 9.241, 7.351], [6.28, 10.576, 5.27], [8.226, 0.321, 9.362], [8.29, 1.599, 11.504], [2.082, 2.902, 11.548], [2.032, 4.53, 9.474], [8.319, 0.244, 13.582], [8.301, 1.636, 15.54], [1.93, 2.972, 15.723], [2.051, 4.544, 13.609], [8.319, 6.196, 9.506], [8.278, 7.614, 11.509], [1.958, 9.037, 11.672], [2.051, 10.54, 9.474], [8.216, 6.068, 13.42], [8.306, 7.557, 15.579], [2.077, 9.112, 15.647], [2.037, 10.559, 13.633], [4.281, 0.193, 9.503], [4.205, 1.598, 11.517], [6.254, 3.02, 11.652], [6.285, 4.534, 9.468], [4.163, 11.861, 13.456], [4.175, 1.6, 15.6], [6.383, 3.048, 15.64], [6.296, 4.52, 13.629], [4.158, 6.068, 9.38], [4.192, 7.605, 11.518], [6.352, 9.152, 11.511], [6.296, 10.561, 9.454], [4.29, 5.954, 13.568], [4.181, 7.558, 15.644], [6.247, 9.145, 15.598], [6.285, 10.563, 13.562], [0.003, 0.067, 17.538], [0.025, 1.311, 19.786], [2.072, 2.796, 19.825], [2.035, 4.177, 17.673], [0.125, -0.087, 21.908], [0.016, 1.285, 24.047], [2.075, 2.777, 24.015], [2.08, 4.228, 21.924], [0.01, 5.78, 17.65], [0.036, 7.085, 19.835], [2.077, 8.613, 19.75], [2.036, 10.196, 17.685], [8.312, 5.694, 21.967], [0.032, 7.109, 24.081], [2.077, 8.641, 23.992], [2.081, 10.064, 21.871], [4.159, -0.08, 17.749], [4.134, 1.331, 19.882], [6.25, 2.735, 19.806], [6.288, 4.179, 17.648], [4.028, -0.08, 21.987], [4.145, 1.302, 24.102], [6.246, 2.746, 23.99], [6.241, 4.208, 21.896], [4.152, 5.689, 17.641], [4.122, 7.07, 19.803], [6.242, 8.453, 19.517], [6.286, 10.214, 17.628], [4.169, 5.702, 21.948], [4.126, 7.111, 24.064], [6.241, 8.518, 24.12], [6.233, 10.041, 21.813], [0.003, -0.194, 26.143], [0.02, 1.294, 28.229], [2.075, 2.788, 28.195], [2.076, 4.198, 26.107], [0.122, -0.088, 30.373], [-0.01, 1.317, 32.538], [2.072, 2.866, 32.474], [2.077, 4.215, 30.301], [0.009, 5.65, 26.165], [0.038, 7.086, 28.261], [2.077, 8.626, 28.18], [2.078, 10.092, 26.097], [8.315, 5.688, 30.415], [-0.003, 7.212, 32.53], [2.082, 8.774, 32.466], [2.081, 10.087, 30.266], [4.157, -0.202, 26.175], [4.139, 1.305, 28.244], [6.246, 2.742, 28.193], [6.244, 4.192, 26.098], [4.037, -0.081, 30.379], [4.17, 1.319, 32.544], [6.248, 2.876, 32.451], [6.246, 4.211, 30.275], [4.15, 5.64, 26.137], [4.123, 7.093, 28.22], [6.246, 8.48, 28.076], [6.244, 10.093, 26.117], [4.168, 5.677, 30.35], [4.164, 7.203, 32.447], [6.237, 8.746, 32.815], [6.239, 10.045, 30.354]]}, "run_times": ["r²SCAN+rVV10 relaxation of a strained layer in VASP, 2 runs (32 atoms): 1,174 to 1,489 s each on 16 vCPUs (Intel Xeon).", "r²SCAN and HSE06 levels of a strained layer in VASP, 2 runs (32 atoms): 569 to 2,313 s each on 16 vCPUs (AMD EPYC, Intel Xeon).", "r²SCAN levels of a strained layer, without and with spin–orbit coupling, in VASP, 2 runs (32 atoms): 395 to 723 s each on 16 vCPUs (AMD EPYC, Intel Xeon).", "r²SCAN relaxation of the superlattice in VASP (128 atoms): 3,053 s on 60 vCPUs (Intel Xeon)."]}